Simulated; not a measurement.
{"formula": "CrTe2", "space_group": "P-3m1", "property": "sound speeds, the Debye temperature, and rough estimates of the thermal conductivity", "method": {"name": "Christoffel's equation for sound, starting from the crystal as relaxed in revTPSS", "program": "VASP 6.6.1", "run_in": "revTPSS", "by_quantity": ["Debye temperature, longitudinal speed of sound, transverse speed of sound: revTPSS, from the elastic constants"], "in_general": "The elastic constants, from strained cells in the ground state's own method, give the speeds and the Debye temperature. Cahill's model gives the conductivity of a glass, and Slack's formula a rough one for the crystal, with no scattering calculated and the anharmonicity guessed from Poisson's ratio. In our test on 51 measured crystals, with r²SCAN's elastic constants, Slack's was typically off by a factor of 2.6, either way. The ground state's own program gives the stresses. Our own scripts fit the elastic constants to them, and apply the published formulas.", "caveats": ["revTPSS has no long-range dispersion forces, so any speed that rests on contacts between neutral layers, chains or molecules is unsure.", "The ground state's runs didn't search the filling of the open d or f shell, so a state of lower energy, perhaps with a gap, may have been missed."]}, "notes": ["revTPSS has no long-range dispersion forces, so any speed that rests on contacts between neutral layers, chains or molecules is unsure."], "values": {"longitudinal_sound_speed_of_a_polycrystal_in_km/s": 3.06, "shear_sound_speed_of_a_polycrystal_in_km/s": 1.67, "Debye_mean_of_the_sound_speeds_in_km/s": 1.82, "highest_sound_speed_in_any_direction_in_km/s": 3.52, "lowest_sound_speed_in_any_direction_in_km/s": 1.35, "acoustic_impedance_of_a_polycrystal_in_MRayl": 20.7, "Debye_temperature_from_the_elastic_constants_in_K": 185, "least_lattice_thermal_conductivity_at_300_K_by_Cahill's_model_in_W/(m_K)": 0.4, "lattice_thermal_conductivity_at_300_K_by_Slack's_formula_in_W/(m_K)": null}, "structure": {"cell": {"a": 3.766, "c": 6.145}, "sites": [["Cr", "1a", 0, 0, 0], ["Te", "2d", "1/3", "2/3", 0.2537]], "relaxed_in": "revTPSS", "starting_structure": "a calculated one from the Materials Project"}, "notes_on_the_results": {"notes": ["Sound, from the elastic constants by VASP's revTPSS: in a polycrystal 3.06 km/s lengthwise and 1.67 in shear, from a bulk modulus of 38.3 GPa, a shear modulus of 18.9 GPa and a density of 6.76 g/cm³. Its acoustic impedance is 20.7 MRayl.", "The three waves' speeds in km/s are 3.41, 2.15 and 1.35 along a; 2.63, 1.59 and 1.59 along c. Over all directions they range from 1.35 to 3.52.", "Debye temperature: 185 K, from a mean speed of 1.82 km/s, which is over the single crystal's directions and weights the slowest waves most.", "Cahill's model gives 0.40 W/(m K) at 300 K for the conductivity that its lattice would have as a glass, which is roughly the least that it could have.", "In revTPSS it is a metal, whose electrons carry and scatter heat, so Slack's estimate is left out."]}, "run_times": {"this_calculation": ["The learned potential PET-OMat, finite-difference Hessian to precondition DFT's relaxation, 5 runs (3 atoms): 8 to 12 s each on 4 vCPUs (AMD EPYC), summing to 50 s.", "VASP, revTPSS relaxation in a fixed cell for the elastic constants, 4 runs (3 atoms, 4,800 k-points, spin-polarised): from 20 min to 27 min (both of those: 3 steps) on 32 vCPUs, summing to 94 min.", "VASP, revTPSS relaxation in a fixed cell for the elastic constants (3 atoms, 4,800 k-points, spin-polarised, 2 steps): 8.1 min on 16 vCPUs (AMD EPYC).", "Together these used 53 vCPU-hours."]}}